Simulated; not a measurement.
{"formula": "SnTe3O8", "space_group": "Ia-3", "property": "point defect", "of": {"defect": "Sn on Te's site"}, "method": {"name": "HSE06 supercell at one k-point, with the atoms held where r²SCAN left them after a search in PBEsol, and corrected for its size", "program": "VASP 6.6.1, with our DFT code for the band gap and the permittivities, and pydefect 0.10.1 for the correction"}, "notes": ["Charges from 0 to −2 were calculated, in a supercell of 48 atoms whose images lie 9.7 Å apart. There, at one mean-value k-point, away from Γ, VASP relaxed eight defect structures with PBEsol, and then, with r²SCAN, the best at each charge that the defect held. A relaxation stops, often at its first step in the second functional, once it is predicted to gain under 4 meV more in the first or 8 meV in the second, and that gain is counted. One that runs out of steps may have up to 50 meV left. The size correction (after Kumagai and Oba) uses a static permittivity of 64.", "Only the nearest neighbours are listed, so longer bonds may be left out.", "The remaining notes are on the crystal's structure and ground state.", "The gap in r²SCAN is typically 20 to 30% too narrow, by our tests."], "caution": "Some of these results are doubtful; see the notes after them.", "values": {"host_band_gap_eV": 4.65, "stable_charges": [0, -1, -2], "further_charges_may_be_stable": true, "transition_levels": [{"charges": "0/-1", "above_valence_band_eV": 2.55, "below_conduction_band_eV": 2.1}, {"charges": "-1/-2", "above_valence_band_eV": 2.87, "below_conduction_band_eV": 1.78}]}, "structure": {"cell": {"a": 11.256}, "sites": [["Sn", "8a", 0, 0, 0], ["Te", "24d", 0.2024, 0, 0.25], ["O", "16c", 0.1662, 0.1662, 0.1662], ["O", "48e", 0.0674, 0.1391, 0.5966]], "relaxed_in": "r²SCAN", "starting_structure": "a measured one from the Crystallography Open Database"}, "ground_state": {"method": "r²SCAN", "program": "our DFT code", "energy_above_hull_meV_per_atom": 0, "magnetic_order": "none"}, "notes_on_the_results": {"notes": ["VASP then ran HSE06 on three of the defect's structures and on the perfect cell, with the atoms held. Those are the states that were stable in r²SCAN or might become so, and the hybrid hasn't tested any other charge. The valence-band top is the perfect cell's highest level, moved by r²SCAN's step from its k-point to the true top, and the gap of 4.7 eV is HSE06's by our DFT code. These values leave out spin–orbit coupling, which narrows the ground state's gap by 0.05 eV.", "As the Fermi level rises through the gap, the defect's charge goes from 0 to −1, then −2. (0/−1) lies 2.55 eV above the valence-band top and 2.10 eV below the conduction-band bottom. (−1/−2) lies 2.87 eV above the valence-band top and 1.78 eV below the conduction-band bottom. No positive state was found to be stable in the gap.", "Counting from the valence-band top, the study from r²SCAN's energies, in the same gap, has (0/−1) at 2.49 eV; (−1/−2) at 2.86 eV.", "At a charge of −2, it has 4 O at 2.12 to 2.33 Å, where Te had 4 O at 1.88 to 2.13 Å, and lies 0.3 Å off the site. At a charge of −1, with one unpaired electron and 54% of the atoms' spin on one Sn, it has 4 O at 2.00 to 2.21 Å, where Te had 4 O at 1.88 to 2.13 Å. At a charge of 0, it has 4 O at 1.94 to 2.10 Å, where Te had 4 O at 1.88 to 2.13 Å.", "No run was made at a positive charge, since the search stops where PBEsol shows no level of the defect's own for more holes, so such a state isn't ruled out.", "HSE06 often makes so wide a gap too narrow, by a few tenths of an eV or, in the widest, by over 2 eV, so levels may lie further from one edge or both than is given, and one just inside the true gap may be missed."], "on_the_method": {"known_error": "This sort of defect wasn't checked systematically, but donors' levels deeper than 0.1 eV were 0.3 eV from measured ones on average, and anion vacancies' 0.5 eV."}}, "run_times": {"this_property": ["Our DFT code, r²SCAN single point (48 atoms, 3×3×3 k-mesh): 22 s on 4 vCPUs (Intel Xeon).", "Our DFT code, HSE06 single point (48 atoms, 2×2×2 k-mesh): 2.0 min on 16 vCPUs (Intel Xeon).", "Our DFT code, r²SCAN single point with band energies (48 atoms, 3×3×3 k-mesh, bands at 4 k-points): 21 s on 16 vCPUs (AMD EPYC).", "Our DFT code, r²SCAN DFPT Γ-point phonons, permittivity and Born charges with their ground state (48 atoms, 3×3×3 k-mesh, further k-points of its own for the field's response): 3.2 min on 16 vCPUs (AMD EPYC).", "pydefect, finite-size charge corrections, 9 runs: 2 to 3 s each on 4 vCPUs (AMD EPYC), summing to 24 s.", "Its runs, timed or not, include those on the perfect crystal, and the semilocal search for the defect's structures."]}}